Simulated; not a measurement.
{"formula": "VSb3(PO4)4", "space_group": "Pm", "property": "refractive index and optical absorption", "method": {"name": "r²SCAN+U by independent particles, moved to HSE06's gap, without excitons, local fields, phonons or spin–orbit coupling", "program": "dft", "known_error": "We have no test on magnets, and in our tests on 54 other crystals with direct gaps over 1.2 eV, it missed the refractive index measured below the gap by 3% on average."}, "notes": ["In a magnet one shift for all transitions is crude, and those within an ion's own shell, which colour many such crystals, are missing. If p, d or f levels of Sb form a band edge, spin–orbit coupling mixes them, which can brighten a weak or forbidden transition, though not one that parity forbids, and can shrink the spread between polarisations.", "The onsets share the error of HSE06's gap. In our tests on seven magnetic oxides of Ti or V, HSE06's gap was 0.9 to 2.2 eV wider than the measured one.", "Coordinates of k are in the reciprocal axes of the conventional cell.", "The remaining notes are on the crystal's structure and ground state.", "In our tests on oxides, the gap in r²SCAN with a U missed measured ones by 0.5 eV on average, and was about as often too wide as too narrow.", "r²SCAN+U can choose the wrong magnetic order, or give one to a crystal that really has none."], "caution": "Some of these results are doubtful; see the notes after them.", "structure": {"cell": {"a": 4.961, "b": 6.55, "c": 9.985, "beta": 97.23}, "sites": [["V", "1a", 0.0078, 0, -0.0017], ["Sb", "1a", 0.1027, 0, 0.4416], ["Sb", "1b", 0.5939, 0.5, 0.1039], ["Sb", "1b", 0.694, 0.5, 0.589], ["P", "1a", 0.6165, 0, 0.175], ["P", "1a", 0.6987, 0, 0.6795], ["P", "1b", 0.036, 0.5, 0.8961], ["P", "1b", 0.0942, 0.5, 0.3695], ["O", "1a", 0.3094, 0, 0.1524], ["O", "1a", 0.7128, 0, 0.3265], ["O", "1a", 0.7849, 0, 0.8316], ["O", "1a", 0.9724, 0, 0.6179], ["O", "1b", 0.026, 0.5, 0.7411], ["O", "1b", 0.3995, 0.5, 0.3775], ["O", "1b", 0.7324, 0.5, 0.9256], ["O", "1b", 0.9753, 0.5, 0.2212], ["O", "2c", 0.1754, 0.3045, 0.9567], ["O", "2c", 0.5328, 0.1888, 0.6318], ["O", "2c", 0.7464, 0.1775, 0.1012], ["O", "2c", 0.9817, 0.3197, 0.4494]], "relaxed_in": "r²SCAN+U (U = 1 eV on V)", "starting_structure": "a calculated one from the Alexandria database"}, "values": {"refractive_index_at_long_wavelengths": 1.87, "electronic_permittivity": 3.5, "refractive_index_at_589_nm": 1.92, "refractive_index_at_589_nm_by_polarisation": {"at 33° from a": 1.85, "at 40° from c": 1.93, "along b": 1.96}, "birefringence_at_long_wavelengths": 0.089, "birefringence_at_589_nm": 0.105, "abbe_number": null, "onset_of_direct_absorption_at_1_per_μm_eV": 3.83, "onset_above_band_gap_eV": 1.23, "onset_of_direct_absorption_at_10_per_μm_eV": 4.67, "direct_absorption_at_589_nm_per_μm": 0, "efficiency_of_an_ideal_solar_cell_0.5_μm_thick_by_direct_absorption_percent": 2.3}, "ground_state": {"method": "r²SCAN+U", "program": "dft", "energy_above_hull_meV_per_atom": 88, "magnetic_order": "ferromagnetic", "kind_of_order_is_decided_in_this_method": false}, "notes_on_the_results": {"notes": ["Every transition is moved up by 1.20 eV, which makes the least direct gap 2.67 eV, as in HSE06. The band gap in HSE06 is 2.60 eV, and without phonons nothing is absorbed between the two.", "The transition across r²SCAN+U's least direct gap, at a point near k = (0.39, 0.5, 0.39), is weak: its Kane energy 2|p|²/m is 0.02 eV, as a mean over polarisations. The first transition at that point whose mean Kane energy is 1 eV or more lies 1.91 eV higher.", "Direct absorption that is under 1 per μm, but can still matter in a thick piece, begins at the least direct gap of 2.67 eV.", "Some polarisation reaches 1 per μm at 2.69 eV, but from 2.80 to 3.80 eV none does, and only at 3.95 eV do they all. The first polarisation lies along b and the last at 11° from a, 90° apart. In between, the strongest absorption falls back to 0.00 per μm, at 3.72 eV.", "Up to 10 eV, the mean ε₂, smoothed, has peaks of 1.7 at 4.9 eV and 3.8 at 7.8 eV.", "The mean index rises by 0.0381 from 656 to 486 nm, for an Abbe number of 24.0, which doesn't count, since the crystal absorbs at or near those wavelengths.", "Sunlight (AM1.5G) offers 5.1 mA/cm² above the band gap of 2.60 eV, of which a film 500 nm thick on a mirror, with no reflection at its front, absorbs 1.1 by direct transitions. With only the radiative loss of a perfect absorber with that gap, a film's efficiency would be 2.3%.", "A weaker band lies below the main absorption, and the onset at 1 per μm may be either's.", "The remaining notes are on the crystal's structure and ground state.", "The magnetic order is undecided, since the lowest states are too close to rank with confidence."]}, "run_times": {"this_property": ["HSE06 single point with band energies (24 atoms, 30 k-points, bands at 9 k-points, spin-polarised): 1.9 min on 16 vCPUs (AMD EPYC).", "r²SCAN+U single point with independent-particle optics, 2 runs (24 atoms, 140 k-points, spin-polarised): 1.7 min (1 k-point for the optics, 36 empty bands) and 19 min (75 empty bands) on 16 vCPUs (AMD EPYC).", "Together these used 6.0 vCPU-hours."]}}